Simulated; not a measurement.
{"formula": "Na2B8O13", "space_group": "P2_1/c", "property": "relaxed structure and ground state", "method": {"name": "SCAN", "program": "VASP 6.6.1", "in_general": "The crystal is relaxed with density functional theory in VASP, a plane-wave PAW code, using SCAN, a meta-GGA functional, with spin. DFT starts from a learned potential's guess (PET-MAD or PET-OMat) where that lies near the starting structure, and from the starting structure too where the guess goes far. A few collinear magnetic orders are tried wherever a moment survives, and the relaxation keeps the starting symmetry unless such an order lowers it. All this is at 0 K, for perfectly ordered crystals, without zero-point energy, spin–orbit coupling, a Hubbard U or long-range dispersion forces. VASP gives the energies, forces and stresses, and our own optimiser moves the atoms and the cell, with the stress corrected for the finite cutoff."}, "structure": {"cell": {"a": 8.337, "b": 17.717, "c": 6.474, "beta": 97.34}, "sites": [["Na", "4e", 0.0236, 0.1357, 0.4034], ["Na", "4e", 0.4278, 0.6, 0.4553], ["B", "4e", 0.0278, 0.6722, 0.518], ["B", "4e", 0.1837, 0.0819, 0.9268], ["B", "4e", 0.1949, 0.0119, 0.581], ["B", "4e", 0.226, 0.2177, 0.9107], ["B", "4e", 0.2597, 0.5058, 0.732], ["B", "4e", 0.2647, 0.7462, 0.964], ["B", "4e", 0.3158, 0.6084, 0.9884], ["B", "4e", 0.468, 0.2012, 0.4409], ["O", "4e", 0.0343, 0.1029, 0.0136], ["O", "4e", 0.0606, 0.2299, 0.907], ["O", "4e", 0.1393, 0.063, 0.7079], ["O", "4e", 0.175, 0.6886, 0.4541], ["O", "4e", 0.1853, 0.0347, 0.3746], ["O", "4e", 0.2052, 0.6759, 0.9578], ["O", "4e", 0.2479, 0.5587, 0.1351], ["O", "4e", 0.274, 0.0217, 0.0401], ["O", "4e", 0.2927, 0.1494, 0.9314], ["O", "4e", 0.3068, 0.2156, 0.3921], ["O", "4e", 0.3292, 0.5737, 0.788], ["O", "4e", 0.4297, 0.7408, 0.4814], ["O", "4e", 0.4753, 0.6319, 0.088]], "relaxed_in": "SCAN", "starting_structure": "a measured one from the Crystallography Open Database", "before_relaxation": {"space_group": "P2_1/c", "cell": {"a": 8.429, "b": 17.796, "c": 6.542, "beta": 96.49}, "sites": [["Na", "4e", 0.0367, 0.1374, 0.4181], ["Na", "4e", 0.4234, 0.5994, 0.459], ["B", "4e", 0.0231, 0.6733, 0.5148], ["B", "4e", 0.1859, 0.0818, 0.9384], ["B", "4e", 0.199, 0.0115, 0.5938], ["B", "4e", 0.2327, 0.216, 0.9183], ["B", "4e", 0.2561, 0.5058, 0.7429], ["B", "4e", 0.2626, 0.7448, 0.9731], ["B", "4e", 0.3181, 0.6079, 0.9918], ["B", "4e", 0.4724, 0.2023, 0.4463], ["O", "4e", 0.0363, 0.1046, 0.0232], ["O", "4e", 0.0693, 0.2287, 0.9068], ["O", "4e", 0.1474, 0.0622, 0.7236], ["O", "4e", 0.171, 0.691, 0.4608], ["O", "4e", 0.1824, 0.0334, 0.3888], ["O", "4e", 0.2062, 0.6745, 0.969], ["O", "4e", 0.2563, 0.5578, 0.1435], ["O", "4e", 0.2702, 0.0218, 0.0526], ["O", "4e", 0.2964, 0.148, 0.9417], ["O", "4e", 0.3143, 0.2179, 0.403], ["O", "4e", 0.3257, 0.573, 0.7921], ["O", "4e", 0.4237, 0.7405, 0.4891], ["O", "4e", 0.4761, 0.6324, 0.0766]]}}, "values": {"volume_Å3_per_atom": 10.31, "density_g_per_cm3": 2.38, "formation_energy_eV_per_atom": -2.595, "band_gap_eV": 6.15, "least_direct_gap_eV": 6.15, "magnetic_order": "none"}, "measured": ["The calculation began from the structure of COD 8103738 (Zeitschrift fuer Kristallographie (149,1979-) 217 444 2002)."], "notes_on_the_results": {"notes": ["Relaxed Na₂B₈O₁₃: space group P2_1/c, 92 atoms in the primitive cell, 10.31 Å³ per atom, 2.38 g/cm³", "Neighbours: Na1 has 8 O at 2.26 to 2.83 Å. Na2 has 8 O at 2.45 to 2.84 Å. B1, B3, B4, B5, B6 and B8 have 3 O at 1.33 to 1.39 Å. B2 and B7 have 4 O at 1.45 to 1.51 Å. O1, O2, O3, O11, O12 and O13 have 2 B at 1.34 to 1.48 Å (117 to 133° apart) and 1 Na at 2.40 to 2.60 Å. O4, O7 and O8 have 2 B at 1.35 to 1.46 Å (122 to 132° apart) and 2 Na at 2.51 to 2.84 Å. O5 has 2 B at 1.38 and 1.39 Å (121° apart) and 1 Na at 2.26 Å. O6 and O9 have 2 B (1 at 1.33 to 1.34 and 1 at 1.50 to 1.51 Å) (119 to 121° apart) and 1 Na at 2.32 to 2.51 Å. O10 has 2 B at 1.36 and 1.37 Å (128° apart) and 1 Na at 2.76 Å. The shortest Na–B distance is 2.78 Å and Na–Na 3.76 Å.", "Formation energy: −2.595 eV per atom, from bcc Na (space group Im-3m), α-rhombohedral B (space group R-3m) and O₂ molecules.", "Magnetism: no moments survive from a start with parallel spins.", "Band gap (SCAN): 6.15 eV, direct, at Γ."]}, "run_times": {"this_calculation": ["The learned potential PET-MAD, first guess at the structure, which DFT may not use (92 atoms): 47 s on 4 vCPUs (AMD EPYC).", "VASP, SCAN single point, 2 runs (92 atoms): 21 min (6 k-points, spin-polarised, light settings) and 35 min (24 k-points) on 16 vCPUs (AMD EPYC).", "The learned potential PET-OMat, finite-difference Hessian to precondition DFT's relaxation (92 atoms): 58 s on 4 vCPUs (AMD EPYC).", "VASP, SCAN relaxation (92 atoms, 6 k-points, 8 steps): 76 min on 16 vCPUs (AMD EPYC).", "VASP, SCAN single point with band energies (92 atoms, 12 k-points, bands at 47 k-points): 2.1 h on 16 vCPUs (AMD EPYC).", "Together these used 69 vCPU-hours."]}}